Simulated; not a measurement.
{"series": "Single impacts of H at 5 eV on GaN(0001), with three Cl for every four top Ga atoms, along the normal", "what_changes": "the aim", "about": "These values are gathered from the members' own records, and the series may have further members that aren't given here. A pair of members is compared in the methods that have both. The methods disagree on it if two put it in opposite orders, each by more than any stated margin, and it's otherwise too close to tell if one is within that margin. Signs are counted likewise. A percentage is null where the mean size is within the margin. Agreement between methods doesn't show that they're right.", "quantities": [{"quantity": "the share of its energy that the projectile takes away, in %", "methods_and_checks": ["Each value is from one trajectory of a neutral atom into a slab at rest, by Born–Oppenheimer dynamics in VASP in the functional that is named. It hasn't been checked against measurements. The periodic cells are small, which can change what leaves and the damage. Such cells were tested against much larger ones with Ar, on a learned potential. Where either cell lost an atom off its top, both lost as many in about 70%. The counts of broken bonds differed by 28% of their mean. Bonds are judged by distance."], "members": [{"member": "a point 0.1 Å from the highest Ga atom", "note": "In r²SCAN: The H is reflected, and keeps 4.59 eV (91.8% of its energy). Nothing else leaves within 88 fs. No bond is left broken or new.", "r²SCAN": 91.8}, {"member": "point 1 of an evenly scattered sequence", "note": "Nothing else leaves within 98 fs. No bond is left broken or new. Its own record lists a doubt."}]}, {"quantity": "the projectile's greatest depth beneath the host's highest atom, in Å", "methods_and_checks": ["Each value is from one trajectory of a neutral atom into a slab at rest, by Born–Oppenheimer dynamics in VASP in the functional that is named. It hasn't been checked against measurements."], "members": [{"member": "a point 0.1 Å from the highest Ga atom", "r²SCAN": -1.04}, {"member": "point 1 of an evenly scattered sequence", "note": "Its own record lists a doubt.", "r²SCAN": -0.92}]}, {"quantity": "the greatest kinetic energy of any of the slab's atoms, in eV", "methods_and_checks": ["Each value is from one trajectory of a neutral atom into a slab at rest, by Born–Oppenheimer dynamics in VASP in the functional that is named. It hasn't been checked against measurements."], "members": [{"member": "a point 0.1 Å from the highest Ga atom", "r²SCAN": 0.3}, {"member": "point 1 of an evenly scattered sequence", "note": "Its own record lists a doubt.", "r²SCAN": 0.23}]}, {"quantity": "the potential energy at the step with the greatest force on the projectile, in eV", "methods_and_checks": ["Single points in VASP on structures from one r²SCAN trajectory for each member, counted from the slab at rest and the projectile far away. All the methods share those structures, and what an impact leaves is partly chance, so their agreement doesn't make a jump between members a trend. No such energy has been checked against a measurement."], "members": [{"member": "a point 0.1 Å from the highest Ga atom", "r²SCAN": 4.71, "r²SCAN+rVV10": 4.67, "PBEsol": 4.42, "RPBE": 4.92}, {"member": "point 1 of an evenly scattered sequence", "note": "Its own record lists a doubt.", "r²SCAN": 3.86, "r²SCAN+rVV10": 3.82, "PBEsol": 3.62, "RPBE": 4.08}], "agreement": {"margin": 0.2, "all methods": {"on_each_member's_sign": {"agree": 2, "disagree": 0}, "on_each_pair's_order": {"agree": 1, "disagree": 0}}, "r²SCAN+rVV10 against r²SCAN": {"on_each_member's_sign": {"agree": 2, "disagree": 0}, "on_each_pair's_order": {"agree": 1, "disagree": 0}, "mean_difference": -0.04, "mean_absolute_difference_as_percent_of_the_mean_size": 0.9, "mean_absolute_difference_in_changes_between_members_as_percent_of_their_mean_size": 0.0}, "PBEsol against r²SCAN": {"on_each_member's_sign": {"agree": 2, "disagree": 0}, "on_each_pair's_order": {"agree": 1, "disagree": 0}, "mean_difference": -0.265, "mean_absolute_difference_as_percent_of_the_mean_size": 6.2, "mean_absolute_difference_in_changes_between_members_as_percent_of_their_mean_size": 5.9}, "RPBE against r²SCAN": {"on_each_member's_sign": {"agree": 2, "disagree": 0}, "on_each_pair's_order": {"agree": 1, "disagree": 0}, "mean_difference": 0.215, "mean_absolute_difference_as_percent_of_the_mean_size": 5.0, "mean_absolute_difference_in_changes_between_members_as_percent_of_their_mean_size": 1.2}}}]}